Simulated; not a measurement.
{"formula": "FrPaBr6", "space_group": "R-3m", "property": "relaxed structure and formation energy", "method": {"name": "r²SCAN+rVV10", "program": "dft", "known_error": "On compounds of Pa to Cm in our tests, with or without rVV10, it missed over 50 measured formation enthalpies by 0.07 to 0.08 eV per atom and 147 volumes by 2.2% on average."}, "notes": ["A learned potential took the relaxation's first steps, and DFT finished it. No distortion of lower symmetry was looked for, except any that an order of spins or orbitals brings, so the crystal may be unstable against one.", "The values with spin–orbit coupling rest on a further run, with no atom moved. All the others leave it out. With Pa to Cm we haven't tested the coupling's effect on the formation energy against measurement, and it can differ much between functionals and between programs.", "The hull is built from a list of measured and predicted phases of these elements, in the same method. Most of those were relaxed by a learned potential and then loosely by DFT, which in a few left the potential's cell as it was.", "Our list of phases has no other structure of this formula, so none was compared.", "Nearly all the compounds of Fr from which the hull is built are copies of like elements' compounds, so a missing competing phase is likelier than usual.", "Few compounds of Pa have been made, so a missing competing phase is likelier than usual.", "Francium and protactinium have no stable isotopes, so this crystal is radioactive.", "Where empty 5f levels set the gap, that in r²SCAN+rVV10 can be far narrower than a hybrid functional's, and we haven't tested it against measurement.", "With spin–orbit coupling a gap in r²SCAN+rVV10 is usually too narrow, so it needn't be nearer the real one than the gap without."], "caution": "Some of these results are doubtful; see the notes after them.", "values": {"formation_energy_eV_per_atom": -1.722, "energy_above_hull_meV_per_atom": 0, "band_gap_eV": 2.17, "gap_is_direct": true, "least_direct_gap_eV": 2.17, "density_g_per_cm3": 4.72, "volume_Å3_per_atom": 41.08, "magnetic_order": "none", "formation_energy_with_spin_orbit_eV_per_atom": -1.732, "band_gap_with_spin_orbit_eV": 1.96, "least_direct_gap_with_spin_orbit_eV": 1.96, "dimensions_of_bonding": 3, "is_polar": false, "nearest_neighbours_Å": {"Pa–Br": 2.7, "Fr–Br": 4.16}, "neighbours": {"Fr": "12 Br at 4.16 Å", "Pa": "6 Br at 2.70 Å [PaBr₆ octahedron]", "Br": "1 Pa at 2.70 Å and 2 Fr at 4.16 Å"}, "lowest_mixture_of_other_formulas": [{"formula": "PaBr5", "space_group": "P2_1/c", "share_of_atoms": 0.45, "formation_energy_eV_per_atom": -1.562, "structure_is_from": "the Materials Project"}, {"formula": "Fr2PaBr6", "space_group": "Fm-3m", "share_of_atoms": 0.45, "formation_energy_eV_per_atom": -1.942, "structure_is_by_analogy": true}, {"formula": "FrBr3", "space_group": "Pnma", "share_of_atoms": 0.1, "formation_energy_eV_per_atom": -1.066, "structure_is_by_analogy": true}], "energy_above_that_mixture_meV_per_atom": -38}, "structure": {"cell": {"a": 7.473, "c": 20.39}, "sites": [["Fr", "3a", 0, 0, 0], ["Pa", "3b", 0, 0, 0.5], ["Br", "18h", 0.1701, 0.8299, 0.4231]], "relaxed_in": "r²SCAN+rVV10", "before_relaxation": {"source": "a guess, made by putting other elements into another crystal's structure, with its cell estimated from like compounds, by learned potentials and a fit to DFT's volumes", "space_group": "R-3m", "cell": {"a": 7.79, "c": 21.33}, "sites": [["Fr", "3a", 0, 0, 0], ["Pa", "3b", 0, 0, 0.5], ["Br", "18h", 0.1651, 0.8349, 0.4258]]}}, "notes_on_the_results": {"notes": ["In a separate calculation of its elastic constants at 0 K, a strain lowered the structure's energy, so it came out mechanically unstable. These values are for it undistorted.", "The formation energy is relative to bcc Fr (a calculated form, as the solid has never been made), tetragonal Pa and solid Br₂.", "The relaxed crystal is itself among the listed phases, one built by analogy with a form of CsPaBr₆.", "No moments survive from a start with parallel spins.", "The band gap is direct, at the zone-boundary point k = (0, 0, 1.5). Here k is in the reciprocal axes of the conventional cell."]}, "run_times": {"relaxation_and_ground_state": ["The learned potential PET-MAD, first guess at the structure, which DFT may not use (8 atoms): 11 s on 4 vCPUs (AMD EPYC).", "r²SCAN+rVV10 single point, 2 runs (8 atoms): 50 s (3×3×3 k-mesh, spin-polarised) and 60 s (25 k-points) on 4 vCPUs (Intel Xeon).", "r²SCAN+rVV10 relaxation (8 atoms, 3×3×3 k-mesh, 7 steps): 2.7 min on 4 vCPUs (Intel Xeon).", "r²SCAN+rVV10 relaxation (8 atoms, 5×5×5 k-mesh, 2 steps): 30 s on 16 vCPUs (Intel Xeon).", "r²SCAN+rVV10 single point with band energies, 2 runs (8 atoms, 3×3×3 k-mesh): 44 s (bands at 3 k-points) and 55 s (bands at 40 k-points) on 4 vCPUs (Intel Xeon).", "r²SCAN+rVV10+SOC single point with band energies, 2 runs (8 atoms, 25 k-points): 52 s (bands at 8 k-points) and 3.5 min (with a search for the band edges over many further k-points) on 16 vCPUs (Intel Xeon).", "Together these used 1.7 vCPU-hours."]}}